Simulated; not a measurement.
{"formula": "Al4SnS7", "space_group": "Pc", "property": "electric field gradients and quadrupole couplings", "method": {"name": "r²SCAN", "program": "dft", "known_error": "In our tests on 74 crystals, 83 quadrupole couplings of various elements lay typically 10% from the measured ones, and within 25% four times in five, though small ones can be far off."}, "notes": ["The gradients are for atoms at rest. Vzz is the tensor's principal value of largest size. A coupling is the size of eQVzz/h, for the isotope's tabulated quadrupole moment Q (Stone, IAEA, INDC(NDS)-0833, 2021). A site's number counts its element's sites in the structure's order.", "Spin–orbit coupling is left out, which can move the gradients at and beside Sn. In our tests it moved some heavy elements' by next to nothing, and Bi's in Bi₂Se₃ by over half.", "The remaining notes are on the crystal's structure and ground state.", "The gap in r²SCAN is typically 20 to 30% too narrow, by our tests."], "caution": "Some of these results are doubtful; see the notes after them.", "structure": {"cell": {"a": 7.304, "b": 6.405, "c": 12.457, "beta": 106.12}, "sites": [["Al", "2a", 0, 0.0602, 0], ["Al", "2a", 0.249, 0.424, 0.5068], ["Al", "2a", 0.3688, 0.2471, 0.2401], ["Al", "2a", 0.5043, 0.0725, 0.0016], ["Sn", "2a", 0.8462, 0.3676, 0.1958], ["S", "2a", 0.0922, 0.0666, 0.1895], ["S", "2a", 0.2184, 0.2433, 0.9328], ["S", "2a", 0.3605, 0.423, 0.6901], ["S", "2a", 0.47, 0.2592, 0.4339], ["S", "2a", 0.5983, 0.0612, 0.1912], ["S", "2a", 0.7328, 0.2526, 0.9565], ["S", "2a", 0.9667, 0.2685, 0.4374]], "relaxed_in": "r²SCAN", "starting_structure": "a guess, made by putting other elements into another crystal's structure, and relaxing or resizing it with learned potentials"}, "values": {"sites": {"Al1": {"Vzz_1e21_V_per_m2": -1.32, "asymmetry": 0.83, "Vzz_axis": "at 23° to its shortest bond (to S)", "isotope": "27Al", "quadrupole_coupling_size_MHz": 4.67, "highest_NQR_line_MHz": 1.27}, "Al2": {"Vzz_1e21_V_per_m2": -2.22, "asymmetry": 0.49, "Vzz_axis": "at 24° to its shortest bond (to S)", "isotope": "27Al", "quadrupole_coupling_size_MHz": 7.86, "highest_NQR_line_MHz": 2.26}, "Al3": {"Vzz_1e21_V_per_m2": -1.73, "asymmetry": 0.96, "Vzz_axis": "towards a neighbouring S", "isotope": "27Al", "quadrupole_coupling_size_MHz": 6.13, "highest_NQR_line_MHz": 1.63}, "Al4": {"Vzz_1e21_V_per_m2": 1.0, "asymmetry": 0.94, "Vzz_axis": "at 88° to its shortest bond (to S)", "isotope": "27Al", "quadrupole_coupling_size_MHz": 3.53, "highest_NQR_line_MHz": 0.942}, "Sn": {"Vzz_1e21_V_per_m2": -14.4, "asymmetry": 0.55}, "S1": {"Vzz_1e21_V_per_m2": -5.32, "asymmetry": 0.06, "isotope": "33S", "quadrupole_coupling_size_MHz": 8.93, "highest_NQR_line_MHz": 4.47}, "S2": {"Vzz_1e21_V_per_m2": -7.39, "asymmetry": 0.06, "isotope": "33S", "quadrupole_coupling_size_MHz": 12.4, "highest_NQR_line_MHz": 6.2}, "S3": {"Vzz_1e21_V_per_m2": 6.3, "asymmetry": 0.87, "isotope": "33S", "quadrupole_coupling_size_MHz": 10.6, "highest_NQR_line_MHz": 5.92}, "S4": {"Vzz_1e21_V_per_m2": -7.8, "asymmetry": 0.05, "isotope": "33S", "quadrupole_coupling_size_MHz": 13.1, "highest_NQR_line_MHz": 6.55}, "S5": {"Vzz_1e21_V_per_m2": -4.99, "asymmetry": 0.12, "isotope": "33S", "quadrupole_coupling_size_MHz": 8.38, "highest_NQR_line_MHz": 4.2}, "S6": {"Vzz_1e21_V_per_m2": 5.02, "asymmetry": 0.47, "isotope": "33S", "quadrupole_coupling_size_MHz": 8.42, "highest_NQR_line_MHz": 4.37}, "S7": {"Vzz_1e21_V_per_m2": -7.77, "asymmetry": 0.42, "isotope": "33S", "quadrupole_coupling_size_MHz": 13.0, "highest_NQR_line_MHz": 6.71}}}, "ground_state": {"method": "r²SCAN", "program": "dft", "energy_above_hull_meV_per_atom": 0, "magnetic_order": "none"}, "notes_on_the_results": {"notes": ["By Löwdin's projections, Al1's p orbital along the axis of Vzz holds 0.55 electrons, and the two across it 0.52 each on average; Al2's p orbital along the axis of Vzz holds 0.56 electrons, and the two across it 0.52 each on average; Al3's p orbital along the axis of Vzz holds 0.55 electrons, and the two across it 0.52 each on average. These counts move charge from anions to cations, so they compare only between sites with like neighbours, and to about 0.03 electron. In our tests an imbalance of under 0.2 electron followed the gradient poorly.", "Where the asymmetry is near 1, Vzz's sign and axis say little."]}, "run_times": {"this_property": ["r²SCAN single point with electric field gradients (24 atoms, 72 k-points): 16 s on 16 vCPUs (AMD EPYC).", "r²SCAN single point (24 atoms, 72 k-points): 29 s on 16 vCPUs (AMD EPYC).", "Together these used 12 vCPU-minutes."]}}